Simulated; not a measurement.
{"formula": "Ag2CdSiTeSe3", "space_group": "Cm", "property": "point defect", "of": {"defect": "P on Si's site"}, "method": {"name": "r²SCAN+rVV10 supercell at one k-point, searched from several starting structures in PBEsol, corrected for its size, and set against HSE06's band edges", "program": "VASP 6.6.1, with our DFT code for the band edges and the permittivity, and pydefect 0.10.1 for the correction"}, "notes": ["Charges from +1 to −1 were calculated, in a supercell of 48 atoms whose images lie 11.1 Å apart. There, at one mean-value k-point, away from Γ, VASP relaxed twelve defect structures with PBEsol, and then, with r²SCAN+rVV10, the best at each charge that the defect held. A relaxation stops, often at its first step in the second functional, once it is predicted to gain under 4 meV more in the first or 8 meV in the second, and that gain is counted. One that runs out of steps may have up to 50 meV left. The size correction (after Kumagai and Oba) uses a static permittivity of 9.7 to 11.2 by axis.", "Only the nearest neighbours are listed, so longer bonds may be left out.", "The remaining notes are on the crystal's structure and ground state.", "r²SCAN+rVV10 puts Cu's and Ag's filled d levels too high, so such a compound's gap is typically 0.6 to 1.1 eV too narrow, and can close."], "caution": "Some of these results are doubtful; see the notes after them.", "values": {"host_band_gap_eV": 1.21, "stable_charges": [1, -1], "further_charges_may_be_stable": true, "transition_levels": [{"charges": "+1/-1", "above_valence_band_eV": 0.85, "below_conduction_band_eV": 0.36}], "formation_energy_with_fermi_level_at_valence_band_top_eV": {"+1": 0.22, "0": 1.08, "-1": 1.92}, "formation_energy_with_fermi_level_in_mid_gap_eV": 0.82, "growth_for_these_energies": {"favours_the_defect": "most", "chemical_potentials_from_elements_at_0_K_eV": {"P": -0.02, "Si": -0.97}, "in_equilibrium_with": ["the phases into which the crystal would decompose, in its place", "solid SiSe₂ (structure by analogy)", "solid Cd₄SiSe₆ from the Materials Project", "solid Cd₂P₂Se₆ from the Materials Project"]}, "capture_of_a_carrier": {"charge_before": -1, "captures": "hole", "zero_phonon_line_eV": 0.83, "relaxation_energy_eV": 0.52, "mean_phonon_energy_meV": null, "huang_rhys_factor": null, "classical_barrier_to_nonradiative_capture_eV": null, "emission_peak_if_radiative_eV": null, "emission_width_at_300_K_eV": null}}, "structure": {"cell": {"a": 8.453, "b": 8.272, "c": 7.328, "beta": 124.04}, "sites": [["Ag", "4b", 0, 0.2284, 0], ["Cd", "2a", 0.4725, 0, 0.4823], ["Si", "2a", 0.965, 0, 0.4795], ["Te", "2a", 0.3234, 0, 0.7419], ["Se", "2a", 0.8543, 0, 0.7006], ["Se", "4b", 0.3675, 0.2787, 0.2518]], "relaxed_in": "r²SCAN+rVV10", "starting_structure": "a calculated one from the Open Quantum Materials Database"}, "ground_state": {"method": "r²SCAN+rVV10", "program": "our DFT code", "energy_above_hull_meV_per_atom": 62, "magnetic_order": "none"}, "notes_on_the_results": {"notes": ["Aligned by the mean electrostatic potential, HSE06's valence-band top lies 0.34 eV below r²SCAN+rVV10's, and its conduction-band bottom 0.22 eV above r²SCAN+rVV10's, whose gap is 0.65 eV with the supercell's settings. These values leave out spin–orbit coupling, which hardly changes the ground state's gap. Unless it is said below, a deep level stays put while those edges move, so its depth changes by that edge's shift.", "The level (+1/−1) takes more than one electron at once, but there the charge 0 lies 0.02 eV higher, so near that a negative U isn't shown.", "At a charge of +1, it has 3 Se at 2.24 to 2.26 Å and 1 Te at 2.51 Å, where Si had 3 Se at 2.29 Å and 1 Te at 2.52 Å. At a charge of −1, it has 2 Se at 2.33 Å and 1 Te at 2.55 Å, where Si had 3 Se at 2.29 Å and 1 Te at 2.52 Å (of which 1 Se is now 3.79 Å away), and lies 1.7 Å off the site.", "These energies put the crystal 62 meV per atom above its competing phases of other formulas, so it is taken as level with them, which narrows the chemical potentials' range or fixes them.", "At a charge of −1 the defect can capture a hole from the valence-band top, which frees 0.83 eV. The atoms then rearrange, by 16.1 amu^½ Å in mass-weighted distance, and give 0.52 eV to phonons, so the emission peaks at 0.31 eV. Of that relaxation, 0.05 eV is the correction for the cell's size, mostly for the ions' polarisation beyond it. The motion and its forces are only those within the cell. An atom moves by 1.5 Å or more, so that distance is too long if a like site lies nearer. By the forces that set off that motion, the phonons' mean energy is 6 meV, and so the Huang–Rhys factor is 87. That makes the band 0.13 eV wide at half its height in the cold, and 0.39 eV at 300 K. The two states' parabolas cross 0.04 eV up, which is the classical barrier to capture without light. Any error in HSE06's gap passes into these energies. This capture is at the level (0/−1), 0.83 eV above the valence-band top and 0.38 eV below the conduction-band bottom. That isn't among the levels above, since the state at a charge of 0 misses being stable by 0.02 eV where it comes nearest. In that state, with one unpaired electron and 76% of the atoms' spin on one P, three Se and one Te, it has 3 Se at 2.31 to 2.37 Å and 1 Te at 2.59 Å, where Si had 3 Se at 2.29 Å and 1 Te at 2.52 Å. One pair of parabolas doesn't describe so long a move, so the phonons' energy, the Huang–Rhys factor and the barrier can't be trusted. By these energies so much of what the capture frees goes to phonons that it would hardly give light, so its peak and width are only for information. In our tests in GaN, this method's emission peaks were 0.15 to 0.9 eV too low.", "These further numbers aren't settled. At a charge of 0 the search for a trapped electron found one that is bound by 0.38 eV, but only 16% of it lies on its leading atom. The distortion that traps the electron costs 0.32 eV, so that its light would peak at 0.51 eV.", "No growth is in equilibrium with so unstable a crystal. Its own atoms' chemical potentials are on average 0.06 eV higher than those that are used, and one element's may be many times that, which would shift the formation energies, but not the levels."], "on_the_method": {"known_error": "Twenty donors' levels were 0.15 eV from measured ones on average, but the seven deeper than 0.1 eV were 0.4 off and the worst 1.4; formation energies were 0.5 eV off for Schottky and Frenkel pairs, nearly all in halides, and a like calculation of neutral oxygen vacancies was 0.8 eV off."}}, "run_times": {"this_property": ["Our DFT code, r²SCAN single point, 2 runs (8 atoms): 11 s (45 k-points) and 22 s (180 k-points) on 4 vCPUs (AMD EPYC).", "Our DFT code, r²SCAN single point with band energies (8 atoms, 120 k-points, bands at 195 k-points): 22 s on 16 vCPUs (AMD EPYC).", "Our DFT code, r²SCAN single point with band energies, 2 runs (8 atoms, 120 k-points, bands at 15 k-points): 28 to 32 s each on 4 vCPUs (Intel Xeon).", "Our DFT code, HSE06 single point with band energies (8 atoms, 75 k-points, bands at 1 k-point): 80 s on 16 vCPUs (AMD EPYC).", "Our DFT code, r²SCAN single point with band energies (8 atoms, 100 k-points, bands at 4 k-points): 17 s on 4 vCPUs (AMD EPYC).", "Our DFT code, r²SCAN DFPT Γ-point phonons, permittivity and Born charges with their ground state (8 atoms, 180 k-points, further k-points of its own for the field's response): 2.6 min on 16 vCPUs (AMD EPYC).", "pydefect, finite-size charge corrections, 18 runs: 2 to 3 s each on 4 vCPUs (AMD EPYC), summing to 44 s.", "Its runs, timed or not, include those on the perfect crystal, and any on an element, but not those behind its hull of competing phases."]}}